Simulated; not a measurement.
{"formula": "CdAlAsSe", "space_group": "R3m", "property": "surface energy and band edges", "of": {"face": "(1 0 -1 1)", "terminations": ["Se, with Al at 0.41 Å beneath it as cut", "Cd, with As at 0.44 Å beneath it as cut"]}, "method": {"name": "r²SCAN+rVV10 on a slab, with HSE06 for the band edges that are marked so", "program": "dft", "known_error": "We haven't tested such a face's values against measurement."}, "notes": ["The cut breaks 7.0 Cd–Se (2.64 Å) and 3.5 Al–As (2.48 Å) bonds per nm², for the two new faces together.", "The slab's two sides differ, so its energy and stress are their means, and any pair of numbers is in the order of the terminations.", "The slab is bare and stoichiometric. A learned potential (PET-OMat) chose its cut and starting positions, from which r²SCAN+rVV10 relaxed it, with its middle held. A reconstruction may have been missed.", "The remaining notes are on the crystal's structure and ground state.", "The gap in r²SCAN+rVV10 is typically 20 to 30% too narrow, by our tests."], "caution": "Some of these results are doubtful; see the notes after them.", "values": {"mean_surface_energy_J_per_m2": 0.91, "ionisation_energy_eV": null, "electron_affinity_eV": null, "mean_tensile_surface_stress_averaged_over_directions_N_per_m": 0.5, "outer_atoms_move_out_from_slab_middle_A": [{"Se": 0.36}, {"Cd": -0.65}]}, "structure": {"cell": {"a": 4.104, "c": 20.663}, "sites": [["Cd", "3a", 0, 0, 0], ["Al", "3a", 0, 0, 0.4935], ["As", "3a", 0, 0, 0.1254], ["Se", "3a", 0, 0, 0.6105]], "relaxed_in": "r²SCAN+rVV10", "starting_structure": "a calculated one, made by putting other elements into a structure from the Materials Project or the Crystallography Open Database and relaxing it with the learned potential PET-OMat", "slab": {"atoms": 24, "thickness_A": 21.0, "surface_cell": {"a": 4.1, "b": 7.28, "gamma": 106.4}}}, "ground_state": {"method": "r²SCAN+rVV10", "program": "dft", "energy_above_hull_meV_per_atom": 11, "magnetic_order": "none"}, "notes_on_the_results": {"notes": ["Once relaxed, the slab seems to have an electric field inside, which tilts its levels from one face to the other. So its levels are unreliable, and aren't given as values.", "The slab has a gap of at most 0.2 eV, because its faces have states of their own or charge passes between them. Moments or a larger reconstruction could widen the gap and lower the energy."]}, "run_times": {"this_property": ["The learned potential PET-OMat, first guess at the structure, which DFT may not use (4 atoms): 9 s on 4 vCPUs (Intel Xeon).", "The learned potential PET-OMat, screening and relaxations of candidate slabs, 4 runs (at most 128 atoms): from 46 s (1 face) to 1.9 min (12 faces) on 16 vCPUs, summing to 4.5 min.", "r²SCAN+rVV10 relaxation in a fixed cell, 2 runs (9 k-points, cell with vacuum): 2.2 min (28 atoms, 6 steps) and 3.5 min (40 atoms, 5 steps) on 4 vCPUs (Intel Xeon).", "r²SCAN+rVV10 relaxation in a fixed cell, 3 runs (cell with vacuum): from 19 s (16 atoms, 16 k-points, 6 steps) to 59 s (24 atoms, 45 k-points, 2 steps) on 16 vCPUs (AMD EPYC), summing to 2.3 min.", "r²SCAN+rVV10 single point, 12 runs: from 7 s (4 atoms, 105 k-points) to 2.3 min (40 atoms, 9 k-points, cell with vacuum) on 4 vCPUs, summing to 10 min.", "r²SCAN+rVV10 single point, 8 runs (cell with vacuum): from 20 s (24 atoms, 15 k-points) to 3.3 min (24 atoms, 112 k-points) on 16 vCPUs, summing to 12 min.", "r²SCAN+rVV10 single point with band energies, 2 runs (cell with vacuum): 91 s (40 atoms, 9 k-points, bands at 20 k-points) and 2.3 min (24 atoms, 112 k-points, bands at 32 k-points) on 16 vCPUs.", "r²SCAN+rVV10 single point with band energies, 2 runs (4 atoms, bands at 1 k-point): 7 s (108 k-points) and 7 s (64 k-points) on 4 vCPUs (Intel Xeon).", "HSE06 single point (4 atoms, 108 k-points): 8 s on 16 vCPUs (AMD EPYC).", "HSE06 single point, 2 runs (cell with vacuum): 3.7 min (28 atoms, 4 k-points) and 5.5 min (16 atoms, 15 k-points) on 16 vCPUs (AMD EPYC).", "Together these used 9.5 vCPU-hours.", "These runs were for 5 cuts of its faces together."]}}